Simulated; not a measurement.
{"formula": "K2Cu2Br5", "space_group": "Ima2", "property": "magnetic ground state among collinear orders", "method": {"name": "r²SCAN+rVV10", "program": "dft", "known_error": "On oxides and halides that come out as metals without a U in our tests, it told rightly whether a magnet has a net moment or is an antiferromagnet in 25 of 44, and gave moments to 32 of 38 that have no magnetic order. Its competing phases and elements may have used any of our builds. Put on one zero, their energies agreed within 0.13 meV per atom in nine of ten, but about one magnetic run in fifty ended in another state."}, "notes": ["The moments are spins alone, and a site's is that within a sphere whose radius is about 0.4 of its atom's shortest bond.", "A label such as Cu2 counts that element's sites, in the structure's order.", "r²SCAN binds monovalent Cu in halides too weakly against divalent Cu and the metal, by 0.3 to 0.5 eV for each Cu atom in our tests against measurement. So it makes the real CuCl, CuBr and CuI unstable, and halides with less Cu too stable.", "Without a U, r²SCAN+rVV10 can turn an insulating oxide or halide with moments into a metal.", "r²SCAN+rVV10 can give a metal moments that are too large, or that the real one lacks, and can choose the wrong order."], "caution": "Some of these results are doubtful; see the notes after them.", "values": {"magnetic_order": "ferromagnetic", "kind_of_order_is_decided_in_this_method": false, "net_moment_μB_per_formula_unit": 0.59, "magnetisation_T": 0.026, "site_moments_μB": {"Cu2": 0.35, "Br1": 0.06, "Br3": 0.03}, "spin_polarisation_at_fermi_level_percent": -83, "list_of_orders": [{"order": "parallel spins", "energy_meV_per_magnetic_atom": 0}, {"order": "spins opposed in none of the Cu2–Cu2 pairs at 4.14 Å, none at 5.86 Å, none at 6.96 Å and all at 10.76 Å", "energy_meV_per_magnetic_atom": 0.5}, {"order": "spins opposed in none of the Cu2–Cu2 pairs at 4.14 Å, all at 5.86 Å, all at 6.96 Å and half at 10.76 Å", "energy_meV_per_magnetic_atom": 0.7}, {"order": "spins opposed in half of the Cu2–Cu2 pairs at 4.14 Å, half at 5.86 Å, none at 6.96 Å and none at 10.76 Å", "energy_meV_per_magnetic_atom": 10.3}, {"order": "spins opposed in all of the Cu2–Cu2 pairs at 4.14 Å, all at 5.86 Å, none at 6.96 Å and none at 10.76 Å", "energy_meV_per_magnetic_atom": 32}]}, "structure": {"cell": {"a": 21.372, "b": 6.963, "c": 6.948}, "sites": [["K", "8c", 0.1084, 0.0053, 0], ["Cu", "4a", 0, 0, 0.4975], ["Cu", "4b", 0.25, 0.5885, 0.0513], ["Br", "4b", 0.25, 0.5888, 0.409], ["Br", "8c", 0.0013, 0.7494, 0.248], ["Br", "8c", 0.1448, 0.0135, 0.4861]], "relaxed_in": "r²SCAN+rVV10", "starting_structure": "a calculated one from the Alexandria database"}, "ground_state": {"method": "r²SCAN+rVV10", "program": "dft", "energy_above_hull_meV_per_atom": 20}, "notes_on_the_results": {"notes": ["By their coarse meshes of k-points, the list's energies can be several meV off.", "The polarisation is averaged over about 0.1 eV, and is negative since it favours the minority spin.", "The magnetic order is undecided, since the lowest states are too close to rank with confidence. One of them has opposed spins and no net moment, and the values are for another.", "This is the lowest state found from ten collinear starts. The list's distances and energies, per magnetic atom, are from rougher runs with fewer k-points, on the structure relaxed from parallel spins. With the full k-points, and relaxed only where that promised a gain, the best other state lies 0.6 meV per magnetic atom higher. The list leaves out further states, from +11.9 up. The atoms that count as magnetic here are half of the Cu."]}}